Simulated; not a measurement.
{"series": "the O 1s line of O that is bonded to two Al and one Si at an interface, from that of the amorphous SiO₂ there, by the stack", "what_changes": "the stack, and the atom's own place and strain", "about": "These values are gathered from the members' own records, and the series may have further members that aren't given here. A pair of members is compared in the methods that have both. The methods disagree on it if two put it in opposite orders, each by more than any stated margin, and it's otherwise too close to tell if one is within that margin. Signs are counted likewise. A percentage is null where the mean size is within the margin. Agreement between methods doesn't show that they're right.", "quantities": [{"quantity": "its shift, in eV", "methods_and_checks": ["XPS binding energies by ΔSCF in VASP 6.6.1, with plane waves to 420 eV and PAW potentials, in the screened hybrid HSE06, the meta-GGA r²SCAN and the GGA PBEsol, each self-consistent. A binding energy is the total energy with one core electron taken from one atom, less the ground state's, with the atoms held. The valence electrons relax about the hole. The hole is spherical and has no spin, and the other core electrons are frozen, so there are no multiplets, spin–orbit splittings, satellites or widths. The structures were relaxed beforehand in our DFT code's HSE06. The runs have the one k-point (¼, ¼, ¼). The electron leaves the cell, and the hole's periodic images are removed by this study's own solution of Komsa and Pasquarello's model, with the layers' calculated optical permittivities. That leaves a lone hole at its nearest interface, with the thick layer on each side going on for ever, and with any layer of under 8.5 Å between them as it is. No layer has free carriers. Each binding energy is calculated as a difference from the same line in a gas, and put on an absolute scale by the measured O 1s at 539.9 eV in H₂O (as given in Huang, J. Chem. Theory Comput., 20, 7990, 2024). A shift uses no measured value. The valence edge of Si is its bulk's, at the layer's middle in the clean stack, in each functional's own bands, and a crystal's includes spin–orbit coupling. Its distance from this cell's last filled level is our DFT code's, with r²SCAN's for PBEsol. A measurement from the Fermi level is higher by that level's height over the edge. Against measurements, this study's HSE06 values (r²SCAN's at metals) were off on average by 0.32 eV (28.4%) in 55 shifts of atoms at interfaces or defects (with the right sign in 50 of the 51 of 0.3 eV or more), 0.33 eV (12.1%) in 16 shifts between layers (with the right sign in 16 of the 16 of 0.3 eV or more) and 0.42 eV (42% of a typical shift of 1 eV) in 38 lines counted from another element's or from a metal's Fermi level. Our marks are 25% with nine right signs in ten for each of the first two groups, and 0.5 eV for the third. By those, the first misses. Without GeO₂'s values, whose miss led us to change Ge's PAW file, the first group was 0.29 eV (26.6%) off, and the first misses. 49 more measured values have no calculated one. A measured peak's assignment to a bonding is itself often inferred, and some were measured on another shell, as Ga's and Ge's 3d. Of the shifts in the first two groups, O's 12 were 0.50 eV (32.1%) off. As a test of the frozen core, HSE06's shifts between gas molecules were set against all-electron ΔSCF in PySCF: O 1s was, on average over 15 shifts, 0.02 eV (1%) off. Each value is one atom's, in one small model, and atoms of one bonding differ by a few tenths of an eV in a glass. The core is frozen but for the hole."], "members": [{"member": "O119 in a stack of Al₂O₃/SiO₂ on Si(001), 0.5 Å into the amorphous SiO₂ from interface 3", "HSE06": 0.19, "r²SCAN": 0.18, "PBEsol": 0.18}, {"member": "O182 in a stack of Al₂O₃/SiO₂ on Si(001), 0.7 Å into the amorphous SiO₂ from interface 2", "HSE06": 0.85, "r²SCAN": 0.83, "PBEsol": 0.8}, {"member": "O197 in a stack of Al₂O₃/SiO₂ on Si(001), 0.1 Å into the amorphous Al₂O₃ from interface 2", "HSE06": 0.51, "r²SCAN": 0.51, "PBEsol": 0.5}], "agreement": {"margin": 0.1, "all methods": {"on_each_member's_sign": {"agree": 3, "disagree": 0}, "on_each_pair's_order": {"agree": 3, "disagree": 0}}, "r²SCAN against HSE06": {"on_each_member's_sign": {"agree": 3, "disagree": 0}, "on_each_pair's_order": {"agree": 3, "disagree": 0}, "mean_difference": -0.01, "mean_absolute_difference_as_percent_of_the_mean_size": 1.9, "mean_absolute_difference_in_changes_between_members_as_percent_of_their_mean_size": 3.0}, "PBEsol against HSE06": {"on_each_member's_sign": {"agree": 3, "disagree": 0}, "on_each_pair's_order": {"agree": 3, "disagree": 0}, "mean_difference": -0.0233, "mean_absolute_difference_as_percent_of_the_mean_size": 4.5, "mean_absolute_difference_in_changes_between_members_as_percent_of_their_mean_size": 6.1}}}]}